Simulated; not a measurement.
{"material": "Pmmn Cu₃Sn(100) on P6₃/mmc Ti₂AlN(0001)", "family": "joints between two conductors", "design": {"substrate": "Ti2AlN", "film": "Cu3Sn", "fit": 1}, "method": "One abrupt interface between two stoichiometric slabs in vacuum, at 0 K, with the film strained to the substrate. Indices are on the axes of each space group's standard setting. Each crystal was relaxed beforehand in r²SCAN+rVV10 in VASP. The learned potential PET-MAD ranked its faces and endings, and with D3 chose the arrangement, and but for magnetic metals and some other magnets set the film's thinning and inner displacements and each slab's far face, which DFT holds as they are. r²SCAN+rVV10 in our DFT code (PAW, 480 eV, dipole correction) relaxed up to 6 Å on each side of the interface, and the same atoms of each slab alone, for up to three pairs of endings. The values are those of the pair with the highest work of separation less the cost of its two cuts, which is the potential's less what the bare slabs gain in DFT.", "check_against_measurements": {"summary": "The works were compared with published values for 30 pairs. The 6 pairs of solid elements, whose values rest on estimated surface energies, were 0.27 J/m² off (root mean square), but the 24 of a metal on a carbide, nitride or boride, mostly measured as liquid drops and then raised by 28% (the median by which the solid metals' calculated surface energies exceed their liquids' measured surface tensions), were 1.3 J/m² too high on average, and their differences hardly beat predicting none (1.15 against 1.26 J/m²). The work functions of 41 faces, nearly all of elements, were 0.31 eV off, and 0.11 eV too low on average. Works between other compounds, and the distance, are unchecked. About a fifth of the library was added after this comparison: most of its magnets, ordered alloys and semimetals, every crystal of over 24 atoms, and those with Pr, Nd or a noble gas.", "properties": {"work of separation": {"bar": "missed, with an error in a change of 1.18 J/m², against a bar of 0.45 and 1.44 for predicting no change", "least_change_taken_as_resolved": "1.45 J/m²"}, "contact potential": {"bar": "missed, with an error in a change of 0.41 eV, against a bar of 0.30 and 0.82 for predicting no change", "least_change_taken_as_resolved": "0.45 eV"}}}, "warnings": ["Nothing tests how far the two crystals would react in time, or whether this interface could be grown. Other faces, endings or oxygen contents can give very different values."], "substrate": {"formula": "Ti2AlN", "space_group": "P6_3/mmc", "lattice_lengths_A": [2.975, 2.975, 13.605], "face": "(0001)", "cells_in_the_ending": 1, "outer_planes_before_relaxing": "Ti, N at 1.2 Å, Ti at 2.3 Å", "on_the_relaxed_bare_face": "each element's outermost atom lies at a depth of 0.0 Å for Ti, 1.1 Å for N and 4.5 Å for Al", "bare_work_function_eV": 4.87}, "film": {"formula": "Cu3Sn", "space_group": "Pmmn", "lattice_lengths_A": [4.282, 5.459, 4.757], "face": "(100)", "cells_in_the_ending": 1, "outer_planes_before_relaxing": "Cu₃Sn, Cu₃Sn at 2.1 Å", "on_the_relaxed_bare_face": "each element's outermost atom lies at a depth of 0.0 Å for Sn and 0.3 Å for Cu", "note": "The lattice lengths are the unstrained crystal's, and the bare levels the strained film's.", "bare_work_function_eV": 4.73}, "fit": "4 cells of Cu₃Sn(100) on 13 of Ti₂AlN(0001), with [012] along [7-5-20], in 99.7 Å² and 200 atoms; the film is strained by −1.8% and −2.4% in the plane and +2.4% along its normal", "values": {"work_of_separation_J_per_m2": 3.84, "shortest_distance_across_A": 2.51, "contact_potential_eV": -0.14}, "standard_errors": {}, "definitions": {"work_of_separation_J_per_m2": "The energy to part the interface into two relaxed slabs, with the film still strained.", "shortest_distance_across_A": "The shortest distance between an atom of the substrate and one of the film.", "contact_potential_eV": "The film's work function less the substrate's, on the bare faces that join."}, "search": ["the learned potential PET-MAD, with D3's dispersion, relaxed 32 placings of 2 pairs of endings, and has a work of separation of 4.40 J/m² for this one", "Ti₂AlN ends, before relaxing and in one cell of its face, in Ti, N at 1.2 Å, Ti at 2.3 Å", "Cu₃Sn ends, before relaxing and in one cell of its face, in Cu₃Sn, Cu₃Sn at 2.1 Å"], "other_endings": [], "bonding": "shortest distance across 2.51 Å (Cu–Ti, the film's atom first); contacts within 1.17 times their covalent radii and 0.7 Å of both atoms' shortest: Cu–Ti 31.1 per nm² at 2.51–3.25 Å, Sn–Ti 10.0 per nm² at 2.72–3.17 Å", "structure": {"cell_A": [[-2.975, 10.306, 0.0], [-7.438, -7.73, 0.0], [0.0, 0.0, 38.4]], "symbols": "Al Ti N Ti Al Ti N Ti Al Ti N Ti Al Ti N Ti Al Ti N Ti Al Ti N Ti Al Ti N Ti Al Ti N Ti Al Ti N Ti Al Ti N Ti Al Ti N Ti Al Ti N Ti Al Ti N Ti Al Ti N Ti Al Ti N Ti Al Ti N Ti Al Ti N Ti Al Ti N Ti Al Ti N Ti Al Ti N Ti Al Ti N Ti Al Ti N Ti Al Ti N Ti Al Ti N Ti Al Ti N Ti Al Ti N Ti Cu Cu Cu Sn Cu Cu Cu Sn Cu Cu Cu Sn Cu Cu Cu Sn Cu Cu Cu Sn Cu Cu Cu Sn Cu Cu Cu Sn Cu Cu Cu Sn Cu Cu Cu Sn Cu Cu Cu Sn Cu Cu Cu Sn Cu Cu Cu Sn Cu Cu Cu Sn Cu Cu Cu Sn Cu Cu Cu Sn Cu Cu Cu Sn Cu Cu Cu Sn Cu Cu Cu Sn Cu Cu Cu Sn Cu Cu Cu Sn Cu Cu Cu Sn Cu Cu Cu Sn Cu Cu Cu Sn Cu Cu Cu Sn", "substrate_atoms": 104, "positions_from_the_learned_potential_A": [[-5.95, -3.44, 6.83], [-4.46, -4.3, 9.05], [-5.95, -5.15, 10.23], [-5.95, -3.44, 11.39], [-4.46, -4.29, 13.59], [-5.95, -3.44, 15.85], [-5.92, -5.15, 17.02], [-4.38, -4.25, 18.15], [-7.44, -0.86, 6.83], [-5.95, -1.72, 9.05], [-7.44, -2.58, 10.23], [-7.44, -0.86, 11.39], [-5.95, -1.72, 13.59], [-7.45, -0.88, 15.82], [-7.45, -2.6, 17.0], [-6.03, -1.67, 18.15], [-8.92, 1.71, 6.83], [-7.44, 0.86, 9.05], [-8.93, 0.0, 10.23], [-8.93, 1.72, 11.39], [-7.44, 0.86, 13.59], [-8.93, 1.71, 15.79], [-8.94, -0.02, 16.95], [-7.48, 0.87, 18.09], [-4.46, -0.86, 6.83], [-2.98, -1.72, 9.05], [-4.46, -2.58, 10.23], [-4.46, -0.86, 11.39], [-2.98, -1.72, 13.59], [-4.48, -0.87, 15.82], [-4.48, -2.56, 17.01], [-2.98, -1.66, 18.09], [-5.95, 1.71, 6.83], [-4.46, 0.86, 9.05], [-5.95, 0.0, 10.23], [-5.95, 1.72, 11.39], [-4.46, 0.86, 13.59], [-5.96, 1.71, 15.8], [-5.97, 0.0, 16.95], [-4.47, 0.89, 18.08], [-7.44, 4.29, 6.83], [-5.95, 3.43, 9.05], [-7.44, 2.58, 10.23], [-7.44, 4.29, 11.39], [-5.95, 3.44, 13.59], [-7.44, 4.31, 15.82], [-7.42, 2.57, 16.92], [-5.93, 3.43, 18.08], [-2.97, 1.71, 6.83], [-1.49, 0.86, 9.05], [-2.98, 0.0, 10.23], [-2.98, 1.72, 11.39], [-1.49, 0.86, 13.59], [-2.96, 1.71, 15.8], [-2.98, 0.01, 16.93], [-1.48, 0.82, 18.12], [-4.46, 4.29, 6.83], [-2.98, 3.43, 9.05], [-4.46, 2.58, 10.23], [-4.46, 4.29, 11.39], [-2.98, 3.44, 13.59], [-4.47, 4.31, 15.8], [-4.47, 2.57, 16.9], [-3.0, 3.39, 18.05], [-5.95, 6.87, 6.83], [-4.46, 6.01, 9.05], [-5.95, 5.15, 10.23], [-5.95, 6.87, 11.39], [-4.46, 6.01, 13.59], [-5.96, 6.88, 15.83], [-5.94, 5.16, 16.96], [-4.43, 6.02, 18.13], [-7.44, -6.01, 6.83], [-8.93, 3.43, 9.05], [-0.0, 0.0, 10.23], [-7.44, -6.01, 11.39], [-8.93, 3.44, 13.59], [-7.42, -6.01, 15.82], [-10.4, 2.57, 16.96], [-8.87, 3.4, 18.09], [-1.49, 4.29, 6.83], [-7.44, -4.3, 9.05], [-1.49, 2.58, 10.23], [-1.49, 4.29, 11.39], [-7.44, -4.29, 13.59], [-1.47, 4.28, 15.82], [-1.48, 2.55, 16.96], [-7.45, -4.37, 18.15], [-2.97, 6.87, 6.83], [-8.93, -1.72, 9.05], [-2.98, 5.15, 10.23], [-2.98, 6.87, 11.39], [-8.93, -1.72, 13.59], [-2.99, 6.87, 15.8], [-2.98, 5.13, 16.93], [-8.97, -1.75, 18.1], [-1.49, -0.86, 6.83], [-2.98, 8.59, 9.05], [-4.46, 7.73, 10.23], [-1.49, -0.86, 11.39], [-2.98, 8.59, 13.59], [-1.48, -0.86, 15.8], [-4.47, 7.73, 16.97], [-2.97, 8.58, 18.09], [-4.15, -1.42, 31.23], [-4.8, 1.09, 31.23], [-2.96, 3.0, 31.23], [-2.22, 0.45, 31.57], [-4.42, 2.56, 29.12], [-3.68, 0.07, 29.13], [-1.9, 1.92, 29.13], [-6.32, 0.67, 29.11], [-4.17, -1.4, 26.96], [-4.8, 1.07, 26.95], [-2.94, 3.0, 26.95], [-2.21, 0.43, 26.92], [-4.38, 2.52, 24.75], [-3.71, 0.04, 24.77], [-1.89, 1.99, 24.76], [-6.32, 0.68, 24.77], [-4.04, -1.43, 22.65], [-4.74, 1.06, 22.62], [-2.98, 3.07, 22.58], [-2.17, 0.48, 22.56], [-4.48, 2.66, 20.28], [-3.53, -0.14, 20.33], [-2.19, 1.99, 20.31], [-6.07, 0.63, 20.44], [-3.78, 5.67, 31.23], [-4.43, 8.18, 31.23], [-10.03, 2.36, 31.23], [-9.29, -0.2, 31.57], [-1.07, -0.66, 29.12], [-3.31, 7.15, 29.13], [-8.96, 1.28, 29.13], [-2.97, -2.56, 29.11], [-3.8, 5.69, 26.96], [-4.43, 8.16, 26.95], [-10.01, 2.36, 26.95], [-9.27, -0.21, 26.92], [-1.02, -0.7, 24.75], [-3.35, 7.13, 24.76], [-8.93, 1.34, 24.76], [-2.96, -2.57, 24.79], [-3.86, 5.71, 22.51], [-4.4, 8.19, 22.62], [-10.0, 2.37, 22.57], [-9.26, -0.19, 22.59], [-1.14, -0.79, 20.31], [-3.08, 7.17, 20.29], [-9.0, 1.44, 20.31], [-5.7, 7.36, 20.49], [-7.5, 1.8, 31.23], [-8.15, 4.32, 31.23], [-6.31, 6.22, 31.23], [-5.57, 3.67, 31.57], [-4.79, -4.52, 29.12], [-7.03, 3.29, 29.13], [-5.24, 5.14, 29.13], [-6.69, -6.42, 29.11], [-7.52, 1.82, 26.96], [-8.15, 4.29, 26.95], [-6.29, 6.22, 26.95], [-5.55, 3.66, 26.92], [-4.73, -4.61, 24.81], [-7.09, 3.24, 24.76], [-5.21, 5.16, 24.74], [-6.72, -6.4, 24.79], [-7.5, 1.75, 22.54], [-8.24, 4.2, 22.61], [-6.37, 6.12, 22.65], [-5.62, 3.6, 22.56], [-5.07, -4.67, 20.54], [-7.32, 3.19, 20.33], [-5.54, 4.86, 20.27], [-7.1, -6.27, 20.45], [-7.87, -5.28, 31.23], [-8.52, -2.77, 31.23], [-6.68, -0.86, 31.23], [-5.94, -3.42, 31.57], [-8.14, -1.3, 29.12], [-7.4, -3.8, 29.13], [-5.62, -1.94, 29.13], [-2.6, 4.53, 29.11], [-7.89, -5.26, 26.96], [-8.52, -2.79, 26.95], [-6.66, -0.86, 26.95], [-5.93, -3.43, 26.92], [-8.08, -1.34, 24.77], [-7.49, -3.82, 24.81], [-5.57, -1.86, 24.8], [-2.63, 4.56, 24.77], [-7.93, -5.17, 22.64], [-8.5, -2.72, 22.64], [-6.58, -0.87, 22.56], [-5.92, -3.42, 22.72], [-8.01, -0.98, 20.34], [-7.24, -3.28, 20.43], [-5.14, -2.07, 20.49], [-2.5, 4.63, 20.46]], "relaxed_positions_A": [[-5.95, -3.44, 6.83], [-4.46, -4.3, 9.05], [-5.95, -5.15, 10.23], [-5.95, -3.44, 11.39], [-4.46, -4.29, 13.59], [-5.95, -3.44, 15.87], [-5.94, -5.15, 17.06], [-4.4, -4.27, 18.2], [-7.44, -0.86, 6.83], [-5.95, -1.72, 9.05], [-7.44, -2.58, 10.23], [-7.44, -0.86, 11.39], [-5.95, -1.72, 13.59], [-7.45, -0.88, 15.83], [-7.45, -2.6, 17.03], [-6.02, -1.68, 18.2], [-8.92, 1.71, 6.83], [-7.44, 0.86, 9.05], [-8.93, 0.0, 10.23], [-8.93, 1.72, 11.39], [-7.44, 0.86, 13.59], [-8.93, 1.71, 15.81], [-8.94, -0.02, 16.98], [-7.49, 0.86, 18.12], [-4.46, -0.86, 6.83], [-2.98, -1.72, 9.05], [-4.46, -2.58, 10.23], [-4.46, -0.86, 11.39], [-2.98, -1.72, 13.59], [-4.48, -0.87, 15.84], [-4.49, -2.56, 17.05], [-2.99, -1.65, 18.13], [-5.95, 1.71, 6.83], [-4.46, 0.86, 9.05], [-5.95, 0.0, 10.23], [-5.95, 1.72, 11.39], [-4.46, 0.86, 13.59], [-5.96, 1.7, 15.81], [-5.96, 0.0, 16.99], [-4.46, 0.89, 18.12], [-7.44, 4.29, 6.83], [-5.95, 3.43, 9.05], [-7.44, 2.58, 10.23], [-7.44, 4.29, 11.39], [-5.95, 3.44, 13.59], [-7.44, 4.31, 15.83], [-7.42, 2.57, 16.96], [-5.94, 3.42, 18.12], [-2.97, 1.71, 6.83], [-1.49, 0.86, 9.05], [-2.98, 0.0, 10.23], [-2.98, 1.72, 11.39], [-1.49, 0.86, 13.59], [-2.97, 1.71, 15.81], [-2.98, 0.02, 16.96], [-1.49, 0.82, 18.14], [-4.46, 4.29, 6.83], [-2.98, 3.43, 9.05], [-4.46, 2.58, 10.23], [-4.46, 4.29, 11.39], [-2.98, 3.44, 13.59], [-4.48, 4.3, 15.82], [-4.47, 2.57, 16.93], [-3.0, 3.39, 18.08], [-5.95, 6.87, 6.83], [-4.46, 6.01, 9.05], [-5.95, 5.15, 10.23], [-5.95, 6.87, 11.39], [-4.46, 6.01, 13.59], [-5.97, 6.88, 15.84], [-5.95, 5.16, 17.0], [-4.44, 6.01, 18.16], [-7.44, -6.01, 6.83], [-8.93, 3.43, 9.05], [-0.0, 0.0, 10.23], [-7.44, -6.01, 11.39], [-8.93, 3.44, 13.59], [-7.42, -6.01, 15.83], [-10.4, 2.58, 16.98], [-8.88, 3.4, 18.11], [-1.49, 4.29, 6.83], [-7.44, -4.3, 9.05], [-1.49, 2.58, 10.23], [-1.49, 4.29, 11.39], [-7.44, -4.29, 13.59], [-1.48, 4.29, 15.83], [-1.49, 2.56, 16.98], [-7.47, -4.34, 18.2], [-2.97, 6.87, 6.83], [-8.93, -1.72, 9.05], [-2.98, 5.15, 10.23], [-2.98, 6.87, 11.39], [-8.93, -1.72, 13.59], [-2.99, 6.86, 15.82], [-2.99, 5.13, 16.97], [-8.96, -1.73, 18.13], [-1.49, -0.86, 6.83], [-2.98, 8.59, 9.05], [-4.46, 7.73, 10.23], [-1.49, -0.86, 11.39], [-2.98, 8.59, 13.59], [-1.49, -0.86, 15.82], [-4.48, 7.73, 17.0], [-2.98, 8.58, 18.12], [-4.11, -1.41, 31.3], [-4.77, 1.1, 31.3], [-2.93, 3.01, 31.3], [-2.19, 0.45, 31.64], [-4.38, 2.57, 29.19], [-3.65, 0.07, 29.2], [-1.86, 1.92, 29.2], [-6.28, 0.67, 29.18], [-4.13, -1.4, 27.03], [-4.77, 1.07, 27.01], [-2.91, 3.0, 27.01], [-2.17, 0.44, 26.99], [-4.36, 2.52, 24.8], [-3.7, 0.06, 24.84], [-1.87, 1.99, 24.82], [-6.3, 0.68, 24.83], [-4.02, -1.43, 22.71], [-4.72, 1.05, 22.65], [-2.95, 3.07, 22.6], [-2.16, 0.48, 22.62], [-4.43, 2.71, 20.31], [-3.54, -0.12, 20.35], [-2.17, 1.95, 20.33], [-6.08, 0.72, 20.47], [-3.74, 5.67, 31.3], [-4.4, 8.18, 31.3], [-10.0, 2.36, 31.3], [-9.25, -0.2, 31.64], [-1.04, -0.66, 29.19], [-3.27, 7.16, 29.2], [-8.93, 1.28, 29.2], [-2.93, -2.55, 29.18], [-3.76, 5.69, 27.03], [-4.39, 8.16, 27.01], [-9.97, 2.36, 27.01], [-9.24, -0.21, 26.99], [-1.0, -0.69, 24.81], [-3.32, 7.14, 24.81], [-8.92, 1.33, 24.81], [-2.93, -2.56, 24.86], [-3.82, 5.71, 22.55], [-4.36, 8.19, 22.66], [-9.99, 2.37, 22.61], [-9.23, -0.18, 22.61], [-1.14, -0.77, 20.32], [-3.05, 7.15, 20.3], [-9.0, 1.45, 20.31], [-5.65, 7.37, 20.51], [-7.46, 1.81, 31.3], [-8.12, 4.32, 31.3], [-6.28, 6.23, 31.3], [-5.53, 3.67, 31.64], [-4.76, -4.52, 29.19], [-6.99, 3.29, 29.2], [-5.21, 5.14, 29.2], [-6.65, -6.42, 29.18], [-7.48, 1.82, 27.03], [-8.11, 4.29, 27.01], [-6.25, 6.22, 27.01], [-5.52, 3.66, 26.99], [-4.69, -4.6, 24.87], [-7.07, 3.24, 24.82], [-5.19, 5.18, 24.79], [-6.69, -6.4, 24.86], [-7.48, 1.77, 22.6], [-8.21, 4.22, 22.67], [-6.34, 6.14, 22.69], [-5.58, 3.61, 22.6], [-5.04, -4.65, 20.6], [-7.34, 3.22, 20.35], [-5.56, 4.87, 20.3], [-7.08, -6.27, 20.48], [-7.83, -5.28, 31.3], [-8.49, -2.77, 31.3], [-6.65, -0.86, 31.3], [-5.9, -3.42, 31.64], [-8.1, -1.3, 29.19], [-7.37, -3.8, 29.2], [-5.58, -1.94, 29.2], [-2.56, 4.53, 29.18], [-7.85, -5.26, 27.03], [-8.49, -2.79, 27.01], [-6.63, -0.86, 27.01], [-5.89, -3.43, 26.99], [-8.06, -1.33, 24.81], [-7.47, -3.81, 24.87], [-5.55, -1.85, 24.86], [-2.61, 4.57, 24.83], [-7.9, -5.17, 22.69], [-8.47, -2.72, 22.67], [-6.54, -0.87, 22.58], [-5.89, -3.41, 22.79], [-7.96, -0.96, 20.34], [-7.15, -3.22, 20.45], [-5.07, -2.02, 20.52], [-2.42, 4.61, 20.47]], "largest_force_eV_per_A": 0.015}, "run_times": ["structure search with the learned potential PET-MAD and D3 (200 atoms): 277 s on 16 vCPUs (AMD EPYC).", "r²SCAN+rVV10 relaxation of a slab in our DFT code, 3 runs (96 to 200 atoms): 91 to 870 s each on 16 vCPUs (Intel Xeon).", "r²SCAN+rVV10 single point of a slab in our DFT code (200 atoms): 428 s on 60 vCPUs (Intel Xeon).", "r²SCAN+rVV10 single point of a slab in our DFT code, 2 runs (96 to 104 atoms): 204 to 269 s each on 16 vCPUs (Intel Xeon)."]}